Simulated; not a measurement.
{"formula": "FeSnWO6", "space_group": "C2/c", "property": "orbital make-up of the electronic states", "method": {"name": "r²SCAN+U (U = 2.5 eV on Fe and 3 eV on W), with Löwdin's projections of the states", "program": "our DFT code", "known_error": "In our tests on eleven compounds of Cr to Ni, VASP's U, which acts on other orbitals than our DFT code's, gave the d states 1 to 9 points more of the valence edge, in one made the lowest empty state another band's, and moved the d states' centre up by up to 0.4 eV and the anion's p down by up to 0.6 in the five where those were compared, while another choice of orbitals often changes a share by 10 to 60% of itself."}, "notes": ["Our DFT code projects the states on free atoms' orbitals, made orthogonal by Löwdin's method, and our own script averages over energy, so counts and shares are approximate.", "A shell's centre is the mean energy of the middle 80% of its filled states, over all its element's atoms, and its marks are the means around their 10% and 90% points. Its count includes its share of the bonds, so a formally empty shell has one too.", "What a shell has below the lowest energy that is counted, as in the 2s bands of N, O and F, is left out, so its count can be short.", "Energies are from the valence-band top, and states are counted down to −12 eV, or −17 for Sn 5s. A shell may have gaps between its marks, so its centre is a mean and needn't be a level. Weight in a distant band can pull a mark far out, and the centre too.", "The U lowers the filled states of the shell that it acts on and raises the empty ones, so these figures depend on its size.", "The shares of the highest filled and the lowest empty state are means over any states that are degenerate with them. Those within 0.3 eV can differ, since a flatter band nearby can outweigh that state.", "The rest of the states lies in shells that aren't named, such as most elements' outer s, or in no orbital, as between the atoms. Most metals' empty p shells aren't projected on, so their neighbours' counts and shares take in part of that weight.", "These states are calculated without spin–orbit coupling, which would split Sn 5p and W 5d.", "The remaining notes are on the crystal's structure and ground state.", "In our tests on oxides, the gap in r²SCAN with a U missed measured ones by 0.5 eV on average, and was about as often too wide as too narrow.", "r²SCAN+U can choose the wrong magnetic order, or give one to a crystal that really has none.", "With a U, an order of the d orbitals can distort a crystal far more than it really does."], "caution": "The crystal's structure or ground state is in some doubt; see the notes after the results.", "values": {"filled_shells": {"Fe 3d": {"electrons_per_atom": 6.1, "centre_eV": -3.6, "lower_mark_eV": -6.2, "upper_mark_eV": -0.4}, "Sn 5s": {"electrons_per_atom": 0.6, "centre_eV": -8.36, "lower_mark_eV": -9.0, "upper_mark_eV": -4.8}, "Sn 5p": {"electrons_per_atom": 0.8, "centre_eV": -5.97, "lower_mark_eV": -7.3, "upper_mark_eV": -3.3}, "W 5d": {"electrons_per_atom": 3.0, "centre_eV": -5.81, "lower_mark_eV": -7.5, "upper_mark_eV": -3.4}, "O 2p": {"electrons_per_atom": 5.0, "centre_eV": -4.06, "lower_mark_eV": -7.0, "upper_mark_eV": -1.8}}, "shares_within_0.3_eV_of_the_valence_band_top_percent": {"Fe 3d": 77, "O 2p": 15, "W 5d": 6, "Sn 5s": 1, "Sn 5p": 1, "the rest": 1}, "shares_within_0.3_eV_of_the_conduction_band_bottom_percent": {"W 5d": 50, "O 2p": 23, "Sn 5s": 12, "Fe 3d": 7, "Sn 5p": 3, "the rest": 5}, "shares_of_the_highest_filled_state_percent": {"Fe 3d": 78, "O 2p": 15, "W 5d": 5, "Sn 5s": 1, "the rest": 1}, "shares_of_the_lowest_empty_state_percent": {"W 5d": 47, "O 2p": 22, "Sn 5s": 15, "Fe 3d": 9, "Sn 5p": 3, "the rest": 5}}, "structure": {"cell": {"a": 5.09, "b": 8.788, "c": 9.071, "beta": 91.11}, "sites": [["Fe", "4e", 0, 0.3461, 0.25], ["Sn", "4a", 0, 0, 0], ["W", "4e", 0, 0.6638, 0.25], ["O", "8f", 0.1512, 0.1718, 0.6342], ["O", "8f", 0.1669, 0.4813, 0.6249], ["O", "8f", 0.19, 0.1614, 0.1294]], "relaxed_in": "r²SCAN+U (U = 2.5 eV on Fe and 3 eV on W)", "starting_structure": "a calculated one from the Alexandria database"}, "ground_state": {"method": "r²SCAN+U", "program": "our DFT code", "energy_above_hull_meV_per_atom": 100, "magnetic_order": "antiferromagnetic"}, "notes_on_the_results": {"notes": ["The remaining notes are on the crystal's structure and ground state.", "The crystal's relaxation began in space group P-31c with 18 atoms in the primitive cell, and didn't keep that symmetry.", "The electrons with a U may settle in several states, and this is the lowest that a search found in this cell."]}, "run_times": {"this_property": ["Our DFT code, r²SCAN+U single point with density of states (36 atoms, 45 k-points, 462-point k-mesh for the density of states, spin-polarised): 2.3 min on 16 vCPUs (AMD EPYC)."]}}